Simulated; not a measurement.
{"fragment": "N(CH3)2", "formula": "C2H6N", "covered_by": "F*, 10 in the cell, or 9.7 a nm²", "face": "Ir(111)", "about": "Part of a network of reactions for the thermal atomic layer deposition of Ir on itself. The slab was cut from the crystal at rev-vdW-DF2's lattice (a = 3.859 Å), and is 11.1 Å thick, with its lowest 67% of atoms held. In rev-vdW-DF2's tests of this slab with Cl, CO and an adatom, a finer k-mesh than the energies' moved an energy of adsorption by up to 0.02 eV (1.0%), a wider cell (where the site was the same) by 0.05 eV (2.3%), and more held layers by 0.06 eV (2.9%), where the percentages are of those energies' mean size.", "method": "Plane-wave PAW DFT in our DFT code. rev-vdW-DF2 made the structures and vibrations, from starts that learned potentials proposed, and r²SCAN+rVV10, optB88-vdW and RPBE are single points on those structures. optB88-vdW is close kin to rev-vdW-DF2, so their agreement shows little. RPBE has no dispersion, so it binds large fragments too weakly, to the slab and to each other. A star marks what is adsorbed. Energies are electronic, with no zero-point energy unless they say so. PET-MAD ran with D3 dispersion. The slab is Ir96, with its lowest 64 atoms held, in a cell of 1.03 nm² by 27.5 Å, with a dipole correction. Its k-mesh is 2×2 shifted for structures and 3×3 shifted for energies, which are extrapolated from a Gaussian smearing of 0.2 eV. Each energy had a search for lower electronic states. rev-vdW-DF2's also tested for a magnet, and the other methods have spin only where it found one. In a bond or a structure the slab's atoms are marked (s) and the layer's (l), and z is from the slab's highest atom under the layer alone. Atoms count as bonded within 1.22 times the sum of their covalent radii plus 0.1 Å, and hollows of different stacking aren't told apart. Wavenumbers are with the slab held still, so by the reduced mass the stretch of a bond to one of its atoms is too low, by up to about half where that atom is much the lighter. The layer is held still too, so the stretch of a heavy atom's bond to one of its light atoms can be several times too low. The layer's copies are spectators, and whatever the equation names is added to them. Every structure has that same count, which stay whole on the slab but are arranged anew, and its energy is taken against the layer alone, as its own search arranged it, which needn't be the lowest way. What is added can squeeze the spectators into the rest of a small cell, which can cost more than on a wide face at this coverage. Only a metal atom that is added, bare or in a complex, may bond to spectators, and not if one of its ligands is their like. Any other bond to one counts as another species, and so as another step. Whether such a layer would form, or last at a process's temperature, isn't tested here.", "the_layer_alone_in_rev-vdW-DF2": {"copies_by_their_bonds": {"F to 1 Ir": 10}}, "known_errors": ["Against 9 binding energies of H, O and small molecules on Ru, Rh and Ir, derived from measurements, the mean absolute error was 0.33 eV (29% of the mean size) in rev-vdW-DF2, 0.49 (43%) in r²SCAN+rVV10, 0.33 (29%) in optB88-vdW and 0.29 (25%) in RPBE. In rev-vdW-DF2, all of them were too strong. RPBE's error is mostly that of NH₃ and two alkanes, which it binds too weakly or not at all. In rev-vdW-DF2, 7 differences between them of over 0.2 eV (0.61 on average) were 25% off, and 100% had the right sign. So rev-vdW-DF2 missed our pass mark (0.2 eV and 25%, with differences under 50% off and 85% right in sign). Trends between faces are barely tested. No measured case had a halogen, a precursor or a large ligand, or was on Mo or a compound.", "That check is of clean faces. Among spectators only two values were checked, water's binding among O on Ru and CO's barrier to burning among O on Rh (with 0.44 of a layer, against the measured 0.5), and the mean absolute error was 0.18 eV (20% of the mean size) in rev-vdW-DF2, 0.33 (37%) in r²SCAN+rVV10, 0.18 (21%) in optB88-vdW and 0.27 (30%) in RPBE. These are too few for a pass.", "A lower arrangement may exist. A fragment that is no step's reactant has seldom had such a start.", "Of 161 random states and tops on covered faces, a search twice as long from another seed found one lower by over 0.1 eV for 29 (18%), by 1.12 eV at most, and only a higher one for 25. It found one for 1 of the 2 that had none.", "In 14 random cases with no spin in the narrower cells, VASP's r²SCAN+rVV10 gave the saddles' heights over their two ends within 0.008 eV of this program's on average (1.0% of their mean size), and 0.04 eV at worst."], "search": "The learned potential PET-MAD relaxed 56 starts, and then 32 changes to the lowest. Some were set aside, as it bonded to a spectator (6 starts); it broke up (2 starts). Another learned potential relaxed the lowest again. DFT relaxed 5 of the proposed structures.", "reaction": "2 CH4(g) + NH3(g) → N(CH3)2* + 2.5 H2(g)", "its_energy_eV": {"covered": {"rev-vdW-DF2": 0.22, "r²SCAN+rVV10": 0.16, "optB88-vdW": 0.18, "RPBE": 1.9, "range": "1.74 eV, 283% of their mean size (0.06 eV without RPBE)", "signs": "agree"}, "clean": {"rev-vdW-DF2": 1.17, "r²SCAN+rVV10": 1.2, "optB88-vdW": 1.16, "RPBE": 2.56}}, "rise_from_the_clean_face_eV": {"rev-vdW-DF2": -0.95, "r²SCAN+rVV10": -1.04, "optB88-vdW": -0.98, "RPBE": -0.66, "range": "0.38 eV, 42% of their mean size (0.09 eV without RPBE)", "signs": "agree"}, "in_rev-vdW-DF2": {"bonded": "N to 2 Ir", "bonded_on_the_clean_face": "N to 2 Ir", "bonds_to_the_slab_Å": {"N5–Ir(s)": [2.12, 2.13]}, "own_bonds_Å": {"C1–H2": 1.1, "C1–H3": 1.1, "C1–H4": 1.12, "C1–N5": 1.47, "N5–C6": 1.47, "C6–H7": 1.14, "C6–H8": 1.1, "C6–H9": 1.1}, "bader_charge_e": 0.13, "bader_charges_e": {"C1": 0.31, "H2": 0.09, "H3": 0.09, "H4": 0.02, "N5": -0.91, "C6": 0.3, "H7": 0.01, "H8": 0.11, "H9": 0.11}, "work_function_eV": {"the_layer_alone": 8.0, "with_it": 6.86}, "wavenumbers_cm-1": "121 180 210 223 255 296 327 418 509 884 981 1021 1072 1092 1139 1272 1329 1374 1395 1401 1436 2513 2712 2953 2958 3023 3030", "to_the_nearest_spectators_Å": ["H9–F(l) 2.37", "H8–F(l) 2.38", "H7–F(l) 2.81"], "structure_Å": "C1 0.00 0.00 2.60; H2 -0.46 0.79 3.21; H3 0.44 -0.80 3.21; H4 0.84 0.48 2.04; N5 -1.00 -0.57 1.68; C6 -2.06 -1.18 2.48; H7 -2.90 -1.67 1.88; H8 -1.66 -2.01 3.09; H9 -2.58 -0.42 3.08; Ir(s) -0.32 -1.68 0.00; Ir(s) -1.61 0.57 0.00; F(l) -4.36 0.61 1.90; F(l) -1.65 -4.07 1.90; F(l) -5.71 -1.69 1.89"}, "run_times": ["a search for a fragment's layers with the learned potential PET-MAD (118 atoms): 2,085 s on 16 vCPUs (AMD EPYC).", "anneals by molecular dynamics, and relaxations with a learned potential, and not DFT (106 atoms): 127 s on one shared H100.", "relaxations with a learned potential, and not DFT, 2 runs (106 to 115 atoms): 1 to 2 s each on one shared H100.", "rev-vdW-DF2 relaxation of a slab in our DFT code, 9 runs (106 to 115 atoms): 62 to 384 s each on 16 vCPUs (AMD EPYC, Intel Xeon).", "rev-vdW-DF2 single point on a slab in our DFT code, with a search for lower electronic states, 3 runs (106 to 115 atoms): 51 to 1,726 s each on 16 vCPUs (AMD EPYC, Intel Xeon).", "a search for a fragment's poses with the learned potential PET-MAD (105 atoms): 829 s on 16 vCPUs (AMD EPYC).", "a search for a fragment's poses among spectators with the learned potential PET-MAD (115 atoms): 309 s on 16 vCPUs (AMD EPYC).", "r²SCAN+rVV10 single point on a slab in our DFT code, with a search for lower electronic states, 2 runs (106 to 115 atoms): 230 to 285 s each on 16 vCPUs (AMD EPYC).", "optB88-vdW single point on a slab in our DFT code, with a search for lower electronic states, 2 runs (106 to 115 atoms): 83 to 135 s each on 16 vCPUs (AMD EPYC).", "RPBE single point on a slab in our DFT code, with a search for lower electronic states, 2 runs (106 to 115 atoms): 55 to 83 s each on 16 vCPUs (AMD EPYC, Intel Xeon).", "rev-vdW-DF2 force constants of an adsorbate by finite differences in our DFT code, 2 runs (115 atoms): 823 to 956 s each on 16 vCPUs (Intel Xeon)."]}